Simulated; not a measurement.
{"what": "Modifying a surface, as before an etch: added HF, on a rearranged form of fluorinated monoclinic ZrO₂(-111), with F", "coverage": "6 HF molecules in the cell, which is 4.5 per nm², or 2 for each (1×1) cell of the unreconstructed face", "series": "The coverage changes, through 1, 2, 4, 6 and 8 in the cell.", "method": "Plane-wave PAW DFT in our DFT code, with a smooth cutoff centred on 570 eV, a Γ-centred 2×2 mesh, a dipole correction, and Gaussian smearing of 0.02 eV, extrapolated to zero. Slabs and gases were relaxed in r²SCAN+rVV10. RPBE, rev-vdW-DF2 and HSE06 are single points on the r²SCAN+rVV10 structures and lattice, and of those only rev-vdW-DF2 has dispersion. The cell keeps the untreated lattice, so a modified layer can be strained. Energies have no zero-point, thermal or spin–orbit terms, and none is a barrier. Each slab's energy had a search for lower electronic states, spin-polarised ones included (a lighter one in HSE06). Each gas is the lowest of a few shapes, in each functional's own lowest spin, which needn't be the measured ground state.", "starting_surface": "Zr₃₆F₄₈O₄₈, over 133.1 Å². The slab was cut from the bulk crystal, with 3 trilayers, of which the lowest is held. Some of the top layer's O were each exchanged for two F, at places that were sought with the learned potential PET-MAD and ranked in r²SCAN+rVV10. That layer is an oxyfluoride, with about a quarter of the F below the surface. Its back has the same ending, which is held too. All that, and any count in its name, describes the surface as it was first made. A further search with nothing added, on learned potentials and then in DFT, found a rearranged form, which is the start here. Its energy against the first, in eV a cell, is -1.83 in r²SCAN+rVV10, -3.66 in RPBE and -2.19 in rev-vdW-DF2. Back bonds broken: 12 Zr–O and 12 Zr–F. New ones: 8 Zr–F and 9 Zr–O. Some F has gone into the slab, down to 2.4 Å under the first form's top cation. Atoms other than H, N, O, S and halogens that lie over 1.2 Å from the first places that they best match: 1 Zr (up to 2.0 Å; 1 lifted, by up to 1.9). Its top, from which heights count, lies 1.7 Å above the first form's. A real surface needn't have this form.", "search": "Basin hopping with short anneals, on the learned potentials PET-MAD-XS and PET-MAD-S (1.6), which have no spin, tried 9,066 structures, with the added atoms on the surface, in its bonds and beneath it. From the lowest, 200 more were tried on another learned potential. The lowest from a search that began on the surface as it was first made was a start and a candidate too. The lowest structures on like materials and at a neighbouring coverage (after a further search) were also tried here, first on a learned potential. The structure shown was missed by this coverage's own search, and found by a further search from a neighbouring coverage's lowest. The surface's own atoms could move, but none was added or lost. A structure didn't count if a molecule had come off (but for a hydride that hydrogen bonds hold), if two like added atoms had bonded, if one lay among the held atoms, or if it stood over 6 Å above the starting top. DFT calculated 29 of them and relaxed 17, with PET-MAD-S choosing the optimiser's steps. The lowest in this cell needn't be the real surface's form, nor one that it can reach.", "known_errors": "This surface's values haven't been checked against measurements. On elemental metals, r²SCAN+rVV10 overbound 14 measured adatoms by a mean 12% of their bonds (0.41 eV), and RPBE erred by 5%. Against nine measured enthalpies of reactions among main-group gases, the bare electronic energies were off by a mean 2% (0.16 eV) in r²SCAN+rVV10, 8% in RPBE, 5% in rev-vdW-DF2 and 2% in HSE06. Against four of tungsten's fluorides, which also lack spin–orbit coupling, r²SCAN+rVV10 overbound by a mean 7% (0.9 eV). Removal energies haven't been checked against measurements, and aren't etch rates. They can jump by several eV between coverages, with how well the hole heals. Of about 1,600 whose remaining atoms another calculation also reached, a fifth were over 10% lower with the rest in its lowest known form. RPBE's removal energies can be far below the others'. In one test each on Si, TiN and HfO₂, relaxing the slabs in RPBE at its own volume raised them by 1, 5 and 19% (up to 0.65 eV), which closed under a fifth of that difference. A second search, twice as hard and from another seed, ended over 0.05 eV a cell above or below the first in 3 of 78 plain overlayers, and in 33 of 76 rebuilt layers. Those 33 differed by a median 3% of the mean reaction energy (0.04 eV), and four by over 10%. On the same structures and one k-point, VASP differed from our DFT code by a mean 0.7% in both 173 reaction energies (0.01 eV) and 100 removal energies (0.03 eV). Lower structures can still have been missed. A rebuilt layer's shift of levels depends on the structure that its search ended in, which all the methods share. In 76 such layers a second search moved it by a mean 22% (0.24 eV) in r²SCAN+rVV10, and by up to 2 eV, with a change of sign. It moved 78 plain overlayers' shifts by a mean 4%, and seven of those by 0.05 to 0.5 eV.", "lowest_structure_in_r²SCAN+rVV10": "Back bonds broken in the cell: 21 (8 of them to the starting surface's bridging OH, NHₓ or F). Added atoms that lie beneath a neighbour, other than H on N, O or a halogen: 0. Atoms other than H, N, O, S and halogens that lie over 1.2 Å from the starting places that they best match: 3 Zr (up to 4.5 Å; 1 lifted by over 1.5 Å, and at most 2.6). Still whole: 0 of the 6 HF. New bonds among the surface's own atoms: 7 Zr–O and 5 Zr–F. Formed, and still on the surface: 3 H₂O (2 bonded to an atom of the surface).", "reaction_energies_eV (negative is downhill)": [{"reaction": "HF(g) → HF(surface, split or whole)", "mean_from_the_starting_surface": {"r²SCAN+rVV10": -1.27, "RPBE": -0.86, "rev-vdW-DF2": -1.12, "HSE06": -1.11}, "methods_on_its_sign": "they agree", "mean_from_4_to_6_in_the_cell": {"r²SCAN+rVV10": -1.17, "RPBE": -0.56, "rev-vdW-DF2": -0.95, "HSE06": -0.95}}], "taking_off_an_atom": {"about": "The energy to take one atom of the surface into the gas, alone or with ligands from within 5 Å. PET-MAD-S ranked up to 12 unlike atoms that have enough within that reach, mostly with only their own and the nearest others, and DFT relaxed what the easiest of those left behind. That had no further search, so each value is an upper bound on its reaction's energy in this cell. A lone atom was taken from a modified site. Bonds and moves are net changes, since a like atom can drop into the hole. Only these products were tried.", "from_this_surface": [{"leaves_as": "ZrF₄(g)", "its_unpaired_electrons_in_r²SCAN+rVV10": 0, "energy_eV": {"r²SCAN+rVV10": 2.74, "RPBE": 0.7, "rev-vdW-DF2": 2.1, "HSE06": 1.86}, "methods_on_the_sign": "they agree", "bonds_cut": {"Zr–F": 4, "Zr–O": 1}, "net_bonds_gained_by_the_rest": {"Zr–F": 1, "Zr–O": 1}, "its_ligands": "It had 4 of its 4 ligands already.", "atoms_tried": 2, "largest_move_of_the_rest_Å": 2.31, "with_the_rest_in_its_lowest_known_form": {"about": "Another calculation reached a lower structure of the remaining atoms, by taking ZrF₄ off the surface with added HF (6 in the cell), in another structure of that surface. Getting there from this one may take several hops, which weren't calculated.", "energy_eV": {"r²SCAN+rVV10": 2.25, "RPBE": 0.15, "rev-vdW-DF2": 1.58, "HSE06": 1.36}}}, {"leaves_as": "H₂O(g)", "its_unpaired_electrons_in_r²SCAN+rVV10": 0, "energy_eV": {"r²SCAN+rVV10": 1.08, "RPBE": 0.58, "rev-vdW-DF2": 0.99, "HSE06": 0.89}, "methods_on_the_sign": "they agree", "its_ligands": "It had 2 of its 2 ligands already.", "atoms_tried": 3, "largest_move_of_the_rest_Å": 0.86}]}, "the_modified_layer": {"about": "All in r²SCAN+rVV10, as means over each group. For the surface's own atoms, two numbers are the values before and after the modification. Bonds are judged by distance. A back bond joins two of the starting surface's atoms, other than H and terminal groups, and counts as broken once it's 25% longer or another atom has gone into it. ICOHP (more negative for a stronger covalent bond, and not a bond energy) and the bond order ICOBI come from our DFT code's own, still provisional projection, and compare only between bonds of the same elements. Bader's charges are left out where their basins are in doubt. Löwdin's depend on the projection, and show only trends. The starting surface already has atoms like the added ones, so which count as added, here and in the structure, goes only by matching their places, and differs from the net change. That also counts any contact that has only slipped across our limit for a bond, with hardly a move.", "added_atoms": [{"atoms": "3 F, bonded to 2 Zr", "height_over_those_Å": 0.62, "Bader_charge_e": -0.75, "Löwdin_charge_e": -0.45, "F–Zr": {"length_Å": 2.132, "range_Å": [2.05, 2.2], "ICOHP_eV": -3.68, "ICOBI": 0.4}}, {"atoms": "3 F, bonded to 1 Zr", "height_over_those_Å": 1.08, "Bader_charge_e": -0.7, "Löwdin_charge_e": -0.44, "F–Zr": {"length_Å": 1.919, "range_Å": [1.88, 1.95], "ICOHP_eV": -6.48, "ICOBI": 0.82}}, {"atoms": "6 H, bonded to 1 O", "height_over_those_Å": 0.17, "Bader_charge_e": 0.65, "Löwdin_charge_e": 0.43, "H–O": {"length_Å": 0.984, "range_Å": [0.97, 1.03], "ICOHP_eV": -9.06, "ICOBI": 0.72}}], "net_change_in_the_count_of_F_atoms, by_their_bonds_to_atoms_other_than_H": {"F with 1": -1, "F with 2": 10, "F with 3": -3}, "lowest_and_highest_added_atom_over_the_starting_top_Å": [-5.93, 0.6], "mean_distance_to_the_nearest_like_added_atom_Å": {"F": 3.62, "H": 1.59}, "the_surface's_atoms": [{"atoms": "3 lifted O, bonded to 2 H of the added atoms", "rise_Å": 3.01, "Bader_charge_e": [-1.28, -1.24], "change_of_Löwdin_charge_e": 0.04, "back_bonds_an_atom": {"before": 3.0, "kept": 0.7, "broken": 2.3}, "kept_back_bonds": {"to": "Zr", "length_Å": [2.133, 2.202], "ICOHP_eV": [-4.24, -3.57], "ICOBI": [0.543, 0.465]}}, {"atoms": "7 Zr, bonded to 1 F of the added atoms", "rise_Å": 0.18, "Bader_charge_e": [2.73, 2.77], "change_of_Löwdin_charge_e": 0.05, "back_bonds_an_atom": {"before": 6.6, "kept": 5.4, "broken": 1.1, "new": {"F": 0.1}}, "kept_back_bonds": {"to": "F, O", "length_Å": [2.176, 2.155], "ICOHP_eV": [-3.71, -3.86], "ICOBI": [0.456, 0.479]}}, {"atoms": "1 lifted Zr, bonded to 2 F of the added atoms", "rise_Å": 2.63, "Bader_charge_e": [2.72, 2.84], "change_of_Löwdin_charge_e": 0.2, "back_bonds_an_atom": {"before": 6.0, "kept": 1.0, "broken": 5.0, "new": {"F": 1.0}}, "kept_back_bonds": {"to": "O", "length_Å": [2.094, 2.233], "ICOHP_eV": [-4.66, -3.25], "ICOBI": [0.587, 0.425]}}], "broken_back_bonds_in_the_cell": 21, "held_by_hydrogen_bonds_alone": {"H₂O": 1}}, "levels_eV": {"about": "The edges are the highest filled and lowest empty levels on the mesh, from the vacuum over the top face. The whole slab's are often states of its untreated back, so the upper half's take only levels with a third or more of their weight above about the starting slab's middle, and can jump by 1 eV or more as a level crosses that share. They are a thin slab's, which may be surface states, and aren't the bulk's ionisation energy or electron affinity.", "edges": {"r²SCAN+rVV10": {"before": {"whole_slab": [-9.17, -4.96], "upper_half": [-9.17, -4.47]}, "after": {"whole_slab": [-8.96, -4.37], "upper_half": [-8.96, -4.14]}}, "HSE06": {"before": {"whole_slab": [-10.05, -4.7], "upper_half": [-10.05, -4.17]}, "after": {"whole_slab": [-9.83, -4.09], "upper_half": [-9.83, -3.83]}}}, "rise_of_the_vacuum_level_over_the_held_atoms'_potential": {"r²SCAN+rVV10": -0.55, "RPBE": -0.51, "rev-vdW-DF2": -0.53, "HSE06": -0.56}}, "other_structures": {"others_that_r²SCAN+rVV10_relaxed_to_within_0.01_to_0.2_eV_a_cell": 0, "some_with_other_sites_or_bonds (which needn't be the next lowest)": [{"r²SCAN+rVV10_energy_above_this_one_eV_a_cell": 0.89, "added_atoms": "6 H bonded to 1 O; 4 F bonded to 1 Zr; 2 F bonded to 2 Zr. Broken bonds of the surface's own: 31. New ones: 20."}, {"r²SCAN+rVV10_energy_above_this_one_eV_a_cell": 1.21, "added_atoms": "6 H bonded to 1 O; 4 F bonded to 1 Zr; 1 F bonded to 2 Zr; 1 F bonded to 2 Zr, with at least one of those over 0.6 Å above it. Broken bonds of the surface's own: 29. New ones: 18."}, {"r²SCAN+rVV10_energy_above_this_one_eV_a_cell": 3.26, "added_atoms": "6 H bonded to 1 F; 3 F bonded to 1 H; 3 F bonded to 1 H and 1 Zr. Broken bonds of the surface's own: 0."}]}, "structure": {"about": "Relaxed in r²SCAN+rVV10, in Cartesian Å, and without its 48 deepest atoms.", "cell": [[11.97, 0.0, 0.0], [-4.981, 11.115, 0.0], [0.0, 0.0, 30.0]], "added": ["F 5.04 9.79 15.14", "F 1.58 4.39 15.14", "H 9.25 0.31 14.83", "H 1.70 0.78 14.76", "H 9.87 1.69 14.52", "F -0.31 2.12 14.50", "H 2.98 1.29 14.01", "H 8.09 1.27 13.40", "H 6.56 0.89 12.89", "F 3.91 5.49 11.41", "F 6.61 3.89 10.48", "F -1.22 6.54 8.61"], "others": ["F 7.17 7.65 15.06", "F -4.16 10.49 14.79", "O 9.02 1.21 14.55", "O 2.22 1.59 14.54", "Zr 6.55 9.16 14.11", "Zr 1.04 3.29 13.72", "F -0.87 4.16 13.08", "F 5.29 7.88 12.96", "F 4.66 0.55 12.86", "F 5.82 10.56 12.63", "O 7.43 1.23 12.60", "F 7.94 8.96 12.47", "F 1.46 5.01 12.45", "F 2.42 2.72 12.33", "F 8.57 3.48 12.14", "F 2.24 0.18 11.90", "F 2.33 7.44 11.85", "F 1.10 9.85 11.84", "F 6.75 6.29 11.79", "F 0.17 2.43 11.77", "F -2.40 5.59 11.39", "F -1.58 9.14 11.30", "Zr -1.53 3.65 11.18", "O 4.08 9.13 11.04", "Zr -0.60 10.96 11.03", "O 9.76 1.68 11.00", "Zr 4.92 7.23 11.00", "Zr 5.22 10.82 10.64", "Zr 7.75 2.10 10.64", "F 5.92 1.24 10.60", "Zr 1.90 5.73 10.56", "F 3.71 1.77 10.56", "Zr -3.53 9.51 10.52", "F 6.40 8.81 10.51", "F -0.10 5.01 10.46", "Zr 1.70 1.74 10.39", "O 0.26 0.15 10.33", "Zr 2.19 9.07 10.29", "Zr 7.87 5.64 10.20", "F 0.79 7.49 9.99", "O 8.13 0.07 9.92", "O 2.24 3.80 9.87", "O -3.33 7.54 9.82", "O 8.97 3.79 9.68", "O 3.28 7.17 9.64", "O -2.28 10.92 9.61", "O 0.45 10.09 9.44", "F -0.32 2.72 9.43", "O 6.00 6.39 9.43", "O 5.22 10.37 8.64", "F 4.58 2.99 8.61", "O 7.33 2.03 8.37", "O 1.62 5.67 8.29", "O -3.99 9.44 8.28", "O 1.75 1.87 8.21", "O 2.49 9.26 8.14", "O 8.08 5.61 8.08", "Zr 2.75 3.86 7.86", "Zr 8.44 0.15 7.83", "Zr -2.91 7.60 7.77", "O 9.73 1.75 7.60", "O -1.57 9.12 7.56", "O 4.05 5.40 7.55", "Zr 8.60 3.57 7.54", "Zr -2.69 10.98 7.52", "Zr 2.94 7.24 7.52", "Zr 0.39 9.75 7.41", "O 4.27 0.47 7.36", "Zr 6.00 6.05 7.36", "O -1.38 4.14 7.33", "O 4.90 7.86 7.32", "Zr -0.29 2.32 7.31", "Zr 6.20 9.43 7.12", "Zr 5.58 2.00 7.10", "Zr -0.10 5.70 7.08", "O 0.88 7.70 6.83", "O 6.54 4.00 6.83", "O 0.23 0.33 6.81", "O 6.67 0.22 6.57", "O 1.01 3.90 6.54", "O 7.31 7.63 6.54", "O 3.83 2.90 6.22", "O 4.51 10.37 6.20", "O -1.81 6.64 6.20"]}, "run_times": ["r²SCAN+rVV10 relaxation of the starting surface in our DFT code, with other functionals' single points, 2 runs (132 atoms): 1,147 to 1,765 s each on 16 vCPUs (AMD EPYC, AMD EPYC 9755).", "r²SCAN+rVV10 relaxations of a gas in our DFT code, with other functionals' single points, 3 runs (2 to 5 atoms): 324 to 1,851 s each on 8 vCPUs (AMD EPYC, Intel Xeon).", "relaxations with the treatment undone, on the learned potential PET-MAD-S (1.6): 51 s on 16 vCPUs (AMD EPYC 9755).", "HSE06 single points in our DFT code, from r²SCAN+rVV10's states (132 atoms): 3,235 s on 32 vCPUs (AMD EPYC 9755).", "basin hopping on the learned potentials PET-MAD-XS and PET-MAD-S (1.6), 6 runs (144 atoms): 3,186 to 6,357 s each on 16 vCPUs (AMD EPYC).", "random changes to structures, with no calculation: 8 s on 4 vCPUs (Intel Xeon).", "relaxations with a learned potential, and not DFT, 5 runs (144 atoms): 1 to 30 s each on one shared H100.", "r²SCAN+rVV10 relaxations of a coverage's candidates in our DFT code, with other functionals' single points, 4 runs (144 atoms): 1,063 to 10,688 s each on 16 vCPUs (AMD EPYC, AMD EPYC 9755, Intel Xeon).", "r²SCAN+rVV10 relaxations of the surfaces that products leave behind, in our DFT code, with other functionals' single points (141 atoms): 3,336 s on 16 vCPUs (AMD EPYC 9755).", "HSE06 single points in our DFT code, from r²SCAN+rVV10's states (141 atoms): 144 s on one H100."]}